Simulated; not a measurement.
{"formula": "BaAg2Ga6", "space_group": "Immm", "property": "relaxed structure and formation energy", "method": {"name": "r²SCAN", "program": "dft", "known_error": "On alloys and other crystals with few anions or none in our tests, it missed measured formation enthalpies by 0.05 eV per atom and volumes by 1.5% on average. Its competing phases and elements may have used any of our builds. Put on one zero, their energies agreed within 0.13 meV per atom in nine of ten, but about one magnetic run in fifty ended in another state."}, "notes": ["A learned potential took the relaxation's first steps, and DFT finished it. No distortion of lower symmetry was looked for, except any that an order of spins or orbitals brings, so the crystal may be unstable against one.", "The hull is built from a list of measured and predicted phases of these elements, in the same method. Most of those were relaxed by a learned potential and then loosely by DFT, which in a few left the potential's cell as it was.", "In our tests the cohesive energies of 22 transition metals missed by 0.4 eV per atom on average, and a compound carries its elements' errors in proportion.", "The states at the Fermi level are averaged over about 0.1 eV.", "A label such as Ga1 counts that element's sites, in the structure's order.", "The formation energy is relative to bcc Ba, fcc Ag and α-Ga.", "Our list of phases has no other structure of this formula, so none was compared."], "values": {"formation_energy_eV_per_atom": -0.197, "energy_above_hull_meV_per_atom": 90, "cohesive_energy_eV_per_atom": 2.95, "band_gap_eV": 0.0, "states_at_fermi_level_per_eV_per_atom": 0.31, "unenhanced_sommerfeld_coefficient_mJ_per_K2_per_mol_of_atoms": 0.73, "density_g_per_cm3": 6.63, "volume_Å3_per_atom": 21.48, "magnetic_order": "none", "dimensions_of_bonding": 3, "is_polar": false, "nearest_neighbours_Å": {"Ga–Ga": 2.49, "Ag–Ga": 2.61, "Ba–Ga": 3.34}, "neighbours": {"Ba": "12 Ga (4 at 3.34 and 8 at 3.55 Å)", "Ag": "10 Ga (2 at 2.61, 4 at 2.88 and 4 at 3.30 Å) and 1 Ag at 2.72 Å", "Ga1": "3 Ga (1 at 2.49 and 2 at 2.53 Å), 4 Ag at 2.88 Å and 2 Ba at 3.34 Å", "Ga2": "4 Ga (1 at 2.53, 2 at 2.62 and 1 at 3.00 Å), 3 Ag (1 at 2.61 and 2 at 3.30 Å) and 2 Ba at 3.55 Å"}, "shortest_distances_of_other_pairs_Å": {"Ba–Ag": 3.98}, "lowest_mixture_of_other_formulas": [{"formula": "BaGa4", "space_group": "I4/mmm", "share_of_atoms": 0.556, "formation_energy_eV_per_atom": -0.509, "structure_is_from": "the Materials Project"}, {"formula": "Ag7Ga2", "space_group": "P-62m", "share_of_atoms": 0.286, "formation_energy_eV_per_atom": -0.014, "structure_is_by_analogy": true}, {"formula": "Ga", "share_of_atoms": 0.159}], "energy_above_that_mixture_meV_per_atom": 90}, "structure": {"cell": {"a": 4.436, "b": 7.482, "c": 11.649}, "sites": [["Ba", "2a", 0, 0, 0], ["Ag", "4j", 0.5, 0, 0.3833], ["Ga", "4h", 0, 0.1662, 0.5], ["Ga", "8l", 0, 0.2993, 0.3004]], "relaxed_in": "r²SCAN", "before_relaxation": {"source": "a calculated one from the Alexandria database", "space_group": "Immm", "cell": {"a": 4.465, "b": 7.54, "c": 11.863}, "sites": [["Ba", "2a", 0, 0, 0], ["Ag", "4j", 0.5, 0, 0.3838], ["Ga", "4h", 0, 0.1671, 0.5], ["Ga", "8l", 0, 0.3029, 0.3008]]}}, "notes_on_the_results": {"notes": ["No moments survive from a start with parallel spins."]}, "run_times": {"relaxation_and_ground_state": ["The learned potential PET-MAD, first guess at the structure, which DFT may not use (9 atoms): 15 s on 4 vCPUs (AMD EPYC).", "r²SCAN single point, 4 runs (9 atoms): from 7 s (45 k-points, spin-polarised) to 22 s (540 k-points) on 4 vCPUs (AMD EPYC), summing to 52 s.", "r²SCAN relaxation (9 atoms, 288 k-points, 5 steps): 12 s on 16 vCPUs (AMD EPYC).", "r²SCAN single point with band energies (9 atoms, 288 k-points, bands at 193 k-points): 16 s on 16 vCPUs (AMD EPYC).", "Together these used 12 vCPU-minutes."]}}